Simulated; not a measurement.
{"material": "amorphous Ge₂₄Te₄₄S₃₂", "nominal_atomic_percent": {"Ge": 24.0, "S": 32.0, "Te": 44.0}, "how_its_cells_were_made": "A learned potential (a NEP) cooled 6 melts of about 100 atoms (starting temperature 1200 K) at 0.7 K/ps, under 0.3 GPa, and another, PET-MAD, annealed them. VASP, in r²SCAN+rVV10 without spin, then relaxed each glass's atoms and volume at 0 K. The melts were cooled under a load, which was chosen to bring six trial glasses near their measured densities. So fast a quench leaves more disorder than a real glass has, and the composition may really crystallise or unmix.", "caution": "Some of these results are doubtful; see the notes after them.", "cell": "Number 5 of 6. One cell's values scatter about the glass's.", "atoms_in_the_cell": {"Ge": 24, "S": 32, "Te": 44}, "structure": {"method": "A learned potential's quench, last relaxed in r²SCAN+rVV10 by our DFT code.", "cubic_cell_side_angstrom": 14.588, "positions_angstrom": {"Ge": [[9.06, 11.26, 11.13], [4.59, 4.79, 12.78], [14.4, 3.9, 7.95], [12.96, 1.0, 9.34], [7.8, 9.2, 8.76], [5.47, 5.53, 5.18], [1.17, 9.9, 5.17], [12.46, 7.12, 9.7], [10.01, 10.42, 6.44], [13.59, 1.25, 11.78], [1.56, 6.71, 8.68], [12.32, 12.22, 10.35], [2.81, 12.23, 4.1], [7.36, 5.77, 8.29], [12.97, 14.1, 13.59], [2.04, 6.27, 0.73], [10.49, 2.43, 13.54], [7.99, 7.85, 5.72], [12.99, 6.78, 1.22], [9.12, 14.0, 13.58], [13.3, 9.9, 7.72], [0.18, 6.88, 6.59], [6.15, 3.0, 9.76], [7.08, 2.21, 13.02]], "S": [[12.15, 11.16, 6.32], [8.11, 3.95, 9.28], [6.62, 7.2, 4.13], [12.7, 7.72, 7.31], [13.72, 13.43, 9.14], [5.29, 5.73, 7.42], [8.04, 12.21, 12.88], [10.14, 9.44, 11.84], [9.77, 8.83, 4.85], [6.68, 1.26, 11.03], [14.47, 1.67, 7.78], [3.36, 10.14, 4.79], [0.89, 10.19, 7.39], [7.34, 7.34, 9.9], [0.54, 7.83, 4.6], [14.2, 4.84, 5.91], [12.42, 12.1, 12.56], [0.13, 7.34, 10.24], [4.76, 4.57, 10.55], [1.81, 4.47, 8.78], [3.44, 5.56, 4.44], [6.65, 9.22, 6.88], [7.38, 0.54, 14.45], [9.98, 9.3, 8.38], [13.1, 10.16, 9.94], [10.21, 0.67, 12.1], [8.68, 3.77, 13.11], [10.21, 12.63, 9.76], [5.17, 2.95, 13.92], [7.14, 10.89, 10.02], [8.84, 12.2, 6.1], [8.92, 6.14, 6.78]], "Te": [[10.81, 13.67, 0.99], [2.02, 5.21, 12.92], [12.33, 4.44, 9.34], [2.32, 9.72, 11.06], [2.87, 2.22, 2.66], [4.39, 6.04, 1.88], [5.26, 0.43, 2.8], [10.97, 9.97, 0.81], [13.44, 1.63, 3.06], [2.93, 13.74, 6.24], [6.79, 14.51, 7.26], [5.45, 6.96, 13.85], [1.88, 1.3, 14.52], [10.94, 3.08, 6.65], [9.82, 1.25, 4.84], [1.92, 8.85, 1.15], [7.32, 11.34, 3.92], [4.22, 10.49, 12.84], [2.03, 13.19, 10.86], [9.99, 4.66, 2.98], [0.04, 9.92, 13.97], [6.2, 10.6, 1.33], [4.9, 12.53, 7.68], [7.39, 4.09, 2.15], [13.54, 7.47, 13.34], [3.67, 8.13, 9.11], [3.92, 12.85, 1.77], [1.16, 1.61, 4.69], [1.64, 1.36, 11.5], [12.08, 14.26, 4.49], [6.66, 3.23, 4.66], [10.69, 5.8, 0.54], [5.07, 2.05, 7.58], [0.67, 13.47, 0.25], [4.54, 13.13, 12.02], [8.37, 8.77, 1.06], [8.03, 13.7, 2.81], [0.27, 11.73, 3.59], [12.79, 3.47, 12.98], [8.29, 8.19, 12.86], [10.48, 1.16, 8.53], [12.5, 8.85, 2.74], [0.16, 5.05, 2.09], [10.47, 1.84, 1.59]]}}, "density": {"method": "The volume that VASP's r²SCAN+rVV10 gave after the learned potential's quench.", "known_error": "It was about 4% under the measured density in 32 chalcogenide glasses and films.", "g_per_cm3": 4.48}, "thermal_conductivity": {"method": "Calculated by the harmonic theory of Allen and Feldman, in r²SCAN+rVV10 without spin, by our plane-wave PAW DFT code. That relaxed the cell's atoms again at its volume, to 0.003 eV/Å, and found its force constants by perturbation theory, at 300 eV and Γ. They were interpolated to 4×4×4 wavevectors. The long-ranged forces of the Born charges are left out in this cell, and the levels there are smeared by 0.05 eV. A mode's diffusivity sums its couplings to the others by the heat flux, and we gave that sum's delta function a Gaussian's standard deviation of 0.43 meV, which is four spacings of the lower half of the modes. The modes have Bose–Einstein statistics, and the structure is frozen at every temperature. Anharmonicity, the long free paths of sound waves, any electrons' heat and a film's interfaces are left out.", "known_error": "It usually reads low, and it failed its check on changes. For about 35 chalcogenide glasses and films at room temperature, it gave a median of about 0.75 of the measured value, and 0.6 to 1.15 for eight in ten. Most bulk selenides read about 0.7, as did Ge₂Sb₂Te₅, the best-measured film, while one laboratory's films and two Te-rich glasses mostly read high. It followed the changes among bulk Ge–Ga–Se glasses, but among like tellurides it did worse than assuming none. Other temperatures are unchecked, and many such glasses soften or crystallise below 600 K.", "at_300_k_w_per_m_k": 0.139, "along_x_y_and_z_at_300_k_w_per_m_k": [0.134, 0.15, 0.133], "by_temperature_w_per_m_k": {"100 K": 0.124, "150 K": 0.132, "200 K": 0.136, "250 K": 0.138, "300 K": 0.139, "400 K": 0.141, "500 K": 0.141, "600 K": 0.142}, "notes_on_the_results": {"cautions": ["Its response to a field was very uneven, or off by over 10% by the program's estimate, so it was run again without the field."]}}, "notes_on_the_results": {"caution": ["Some or all of this glass's cells have partly unmixed, into domains about as wide as a cell. So the values can depend on the cell's size, and needn't be a uniform glass's. "]}, "run_times": ["r²SCAN+rVV10 relaxation, perturbation theory with a field and Allen–Feldman sums in our DFT code (100 atoms): 1,052 s on 16 vCPUs (AMD EPYC).", "r²SCAN+rVV10 relaxation, perturbation theory and Allen–Feldman sums in our DFT code (100 atoms): 708 s on 16 vCPUs (AMD EPYC)."]}